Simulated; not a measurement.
{"fragment": "cyclo[C(CHCH3)CHCHCHCH]", "formula": "C7H8", "face": "NiSi(111)", "about": "Part of a network of reactions for the thermal atomic layer deposition of NiSi on itself. The slab was cut from the crystal at rev-vdW-DF2's lattice (a = 5.156, b = 3.364, c = 5.600 Å), and is 8.2 Å thick, with its lowest 57% of atoms held and Ni and Si outermost. In rev-vdW-DF2 it had the lowest surface energy, by only 1 to 3%, of 39 endings of 9 low-index faces that aren't polar, each in its smallest cell, at chemical potentials midway between those of the film's equilibria with its two neighbouring solids. In rev-vdW-DF2's tests of this slab with Cl, CO and an adatom, a finer k-mesh than the energies' moved an energy of adsorption by up to 0.01 eV (0.8%), a wider cell (where the site was the same) by 0.009 eV (0.7%), and more held layers by 0.03 eV (2.3%), where the percentages are of those energies' mean size.", "method": "Plane-wave PAW DFT. rev-vdW-DF2 made the structures and vibrations, from starts that learned potentials proposed, and r²SCAN+rVV10, optB88-vdW and RPBE are single points on those structures. optB88-vdW is close kin to rev-vdW-DF2, so their agreement shows little, and RPBE has no dispersion, so it binds large fragments too weakly. A star marks what is adsorbed. Each fragment is alone in its cell on a clean face, where a film that grows is crowded and rough. Energies are electronic, with no zero-point energy unless they say so. The slab is Ni42Si48, with its lowest 51 atoms held, in a cell of 1.16 nm² by 25 Å, with a dipole correction. Its k-mesh is 2×2 shifted for structures and 3×3 shifted for energies, which are extrapolated from a Gaussian smearing of 0.2 eV. Each energy had a search for lower electronic states. rev-vdW-DF2's also tested for a magnet, and the other methods have spin only where it found one. Free molecules and solids were relaxed in rev-vdW-DF2 too, in cells and meshes of their own, and each method has one cutoff for them and the slab. Atoms count as bonded within 1.22 times the sum of their covalent radii plus 0.1 Å, and hollows of different stacking aren't told apart. Wavenumbers are with the slab held still, so by the reduced mass the stretch of a bond to one of its atoms is too low, by up to about half where that atom is much the lighter.", "search": "The learned potential PET-MAD relaxed 112 starts, which were made by docking it at random sites. It then tried 96 changes to the lowest. Another learned potential relaxed 144 more starts. DFT relaxed 5 of the proposed structures.", "known_errors": ["Against 9 binding energies of H, O and small molecules on Ru, Rh and Ir, derived from measurements, the mean absolute error was 0.33 eV (29% of the mean size) in rev-vdW-DF2, 0.49 (43%) in r²SCAN+rVV10, 0.33 (29%) in optB88-vdW and 0.29 (25%) in RPBE. In rev-vdW-DF2, all of them were too strong. RPBE's error is mostly that of NH₃ and two alkanes, which it binds too weakly or not at all. In rev-vdW-DF2, 7 differences between them of over 0.2 eV (0.61 on average) were 25% off, and 100% had the right sign. So rev-vdW-DF2 missed our pass mark (0.2 eV and 25%, with differences under 50% off and 85% right in sign). Trends between faces are barely tested. No measured case had a halogen, a precursor or a large ligand, or was on Mo or a compound.", "A random 75 early fragments were searched again, about three times as hard and from another seed. In rev-vdW-DF2 that found a state over 0.1 eV lower (3% of a mean formation energy) in 6 of them, by at most 0.8 eV. The larger ones among them had had about 50 to 65 starts on PET-MAD, where later ones have 112."], "first_starts_that_became_something_else_on_PET-MAD": {"cyclo[C(CHCH3)CHCCHCH]* + H*": 1, "[CH3][CH]1[C]2[CH][CH][CH][CH]21*": 1}, "adsorption_energy_eV": {"reaction": "cyclo[C(CHCH3)CHCHCHCH](g) → cyclo[C(CHCH3)CHCHCHCH]*", "rev-vdW-DF2": -2.38, "r²SCAN+rVV10": -2.71, "optB88-vdW": -2.36, "RPBE": -0.95, "range": "1.76 eV, 84% of their mean size (0.35 eV without RPBE)", "signs": "agree"}, "formation_energy_eV": {"reaction": "7 CH4(g) → cyclo[C(CHCH3)CHCHCHCH]* + 10 H2(g)", "rev-vdW-DF2": 5.9, "r²SCAN+rVV10": 6.63, "optB88-vdW": 5.86, "RPBE": 8.08, "range": "2.22 eV, 34% of their mean size (0.77 eV without RPBE)", "signs": "agree"}, "desorption": {"about": "Whole, by detailed balance with an ideal gas, assuming that every collision sticks with no barrier, on 15 sites a nm². It may react sooner. The adsorbate's atoms vibrate harmonically on a rigid slab, with imaginary modes and those under 50 cm⁻¹ raised to that, which understates the entropy of what is loosely bound.", "°C": [200, 300, 400], "rev-vdW-DF2_zero_point_change_on_adsorbing_eV": 0.04, "free_energy_of_adsorption_at_10_Pa_eV": {"rev-vdW-DF2": [-0.91, -0.61, -0.32], "r²SCAN+rVV10": [-1.24, -0.94, -0.64], "optB88-vdW": [-0.88, -0.59, -0.29], "RPBE": [0.52, 0.82, 1.11]}, "log10_rate_constant_per_s": {"rev-vdW-DF2": [-5.8, -1.5, 1.5], "r²SCAN+rVV10": [-9.3, -4.4, -1.0], "optB88-vdW": [-5.5, -1.3, 1.7], "RPBE": [9.4, 11.1, 12.2], "range": [18.7, 15.5, 13.2], "range_without_RPBE": [3.8, 3.1, 2.7]}}, "in_rev-vdW-DF2": {"bonded": "C to 1 Si (×2)", "bonds_to_the_slab_Å": {"C5–Si(s)": [1.96], "C8–Si(s)": [1.98]}, "own_bonds_Å": {"C1–C5": 1.53, "C5–C7": 1.5, "C7–C8": 1.5, "C8–C10": 1.48, "C10–C12": 1.37, "C7–C14": 1.4, "C12–C14": 1.44}, "bader_charge_e": -1.1, "bader_charges_e": {"C1": 0.03, "C5": -0.53, "C7": -0.09, "C8": -0.55, "C10": -0.06, "C12": -0.03, "C14": -0.08}, "work_function_eV": {"clean": 4.92, "with_it": 4.32}, "largest_move_of_a_slab_atom_Å": 0.32, "wavenumbers_cm-1": "70 83 116 142 207 216 240 253 327 434 511 586 618 653 733 807 825 861 875 894 931 980 983 1016 1043 1072 1087 1133 1216 1237 1300 1350 1356 1412 1434 1435 1498 2922 2943 2984 2995 3011 3111 3126 3135", "poses_and_their_eV_above_it_on_the_structures_mesh": [["C to 1 Si (×2)", 0.0], ["C to 1 Si (×4); C to 1 Ni (×2)", 0.05], ["C to 1 Ni (×2); C to 1 Si (×2)", 0.1], ["C to 1 Si (×4)", 0.22], ["C to 1 Si (×2); C to 1 Ni (×2)", 0.4]], "structure_Å": "C1 0.00 0.00 2.61; H2 -0.94 -0.55 2.42; H3 0.05 0.25 3.68; H4 0.83 -0.68 2.38; C5 0.05 1.27 1.76; H6 -0.83 1.89 1.95; C7 1.29 2.08 1.95; C8 1.35 3.58 1.93; H9 0.45 4.14 2.23; C10 2.66 3.92 2.52; H11 3.01 4.94 2.68; C12 3.38 2.77 2.70; H13 4.41 2.71 3.03; C14 2.57 1.64 2.33; H15 2.84 0.60 2.50; Si(s) 0.18 0.88 -0.16; Si(s) 1.67 3.86 0.00"}, "run_times": ["a search for a fragment's poses with the learned potential PET-MAD (105 atoms): 908 s on 16 vCPUs (AMD EPYC).", "relaxations with a learned potential, and not DFT (105 atoms): 31 s on one shared H100.", "rev-vdW-DF2 relaxation of a slab, 6 runs (90 to 105 atoms): 40 to 234 s each on 16 vCPUs (AMD EPYC).", "rev-vdW-DF2 single point on a slab, with a search for lower electronic states, 4 runs (90 to 105 atoms): 27 to 458 s each on 16 vCPUs (AMD EPYC).", "r²SCAN+rVV10 single point on a slab, with a search for lower electronic states, 2 runs (90 to 105 atoms): 126 to 225 s each on 16 vCPUs (AMD EPYC).", "optB88-vdW single point on a slab, with a search for lower electronic states, 2 runs (90 to 105 atoms): 44 to 107 s each on 16 vCPUs (AMD EPYC).", "RPBE single point on a slab, with a search for lower electronic states, 2 runs (90 to 105 atoms): 29 to 62 s each on 16 vCPUs (AMD EPYC).", "rev-vdW-DF2 force constants of an adsorbate by finite differences in the DFT code, 3 runs (105 atoms): 726 to 770 s each on 16 vCPUs (AMD EPYC)."]}